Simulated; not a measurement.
{"formula": "Sn2SeS3", "space_group": "Cm", "property": "Bader charges", "method": {"name": "r²SCAN+rVV10, with Bader's analysis of the density", "program": "our DFT code", "known_error": "In our tests on over 100 crystals, our DFT code's and VASP's mean charges of an element differed by 0.01 e in the median, and by about 0.3 e at most, in perchlorates, where our DFT code's match a calculation with all the electrons."}, "notes": ["A Bader charge is not an oxidation state: in a salt it's usually smaller, and in an alloy it also counts how the atoms share the space.", "Our own script averages the atoms' charges, and gives any maximum of the density on a bond between two like atoms of a non-metal or metalloid to those atoms.", "The values leave out spin–orbit coupling.", "The remaining notes are on the crystal's structure and ground state.", "The gap in r²SCAN+rVV10 is typically 20 to 30% too narrow, by our tests."], "caution": "The crystal's structure or ground state is in some doubt; see the notes after the results.", "values": {"mean_charges_e": {"Sn": 1.61, "Se": -0.67, "S": -0.85}, "mean_basin_volumes_Å3": {"Sn": 15.0, "Se": 30.1, "S": 27.9}}, "structure": {"cell": {"a": 13.688, "b": 3.704, "c": 6.407, "beta": 117.83}, "sites": [["Sn", "2a", 0, 0, 0], ["Sn", "2a", 0.5004, 0, 0.4974], ["Se", "2a", 0.1332, 0, 0.7982], ["S", "2a", 0.3799, 0, 0.711], ["S", "2a", 0.6196, 0, 0.2848], ["S", "2a", 0.8798, 0, 0.2128]], "relaxed_in": "r²SCAN+rVV10", "starting_structure": "a calculated one from the Open Quantum Materials Database"}, "ground_state": {"method": "r²SCAN+rVV10", "program": "our DFT code", "energy_above_hull_meV_per_atom": 7, "magnetic_order": "none"}, "notes_on_the_results": {"notes": ["The remaining notes are on the crystal's structure and ground state.", "The crystal's relaxation moved far from the starting structure."]}, "run_times": {"this_property": ["Our DFT code, r²SCAN+rVV10 single point with Bader charges (6 atoms, 240 k-points): 22 s on 4 vCPUs (AMD EPYC)."]}}